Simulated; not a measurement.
{"formula": "K2EuSiSe5", "space_group": "P2_1/c", "property": "the gap and the moments in a hybrid functional", "method": {"name": "a hybrid functional, starting from the crystal as relaxed in r²SCAN+rVV10", "program": "our DFT code", "settings": {"hybrid": "r2SCANh"}, "run_in": "r²SCANh", "as_run": ["Our DFT code calculated the crystal as relaxed in r²SCAN+rVV10, with no atom moved and in its magnetic order, in r²SCANh, which has 10% exact exchange at every range, with the rest of exchange and correlation from r²SCAN."], "in_general": "Bands and any moments are made self-consistent in the hybrid from the ground state's magnetic order, with atoms held and without spin–orbit coupling. The less a crystal screens, the more exact exchange it needs. In our tests against 125 nonmagnetic solids' measured gaps, HSE06 was mostly nearer where PBE0 gave under 5 eV, which averaged 0.5 too wide. PBE0 was nearer above. Beyond 6.5 eV both fell short. Our DFT code gives the levels and the moments, and our own scripts find the band edges among them.", "caveats": ["With divalent europium a hybrid's gap can depend on the code. In HSE06, on the same structures of 18 such crystals, VASP's gap was 6 to about 75% narrower than that of our DFT code, with a median of 13%. The difference was mostly about 0.2 eV, so it matters most in narrow gaps. Our DFT code is probably nearer to HSE06's own result, since its all-electron and PAW gaps agreed within 3% in three such crystals, though no independent code has confirmed that."]}, "notes": ["Our DFT code calculated the crystal as relaxed in r²SCAN+rVV10, with no atom moved and in its magnetic order, in r²SCANh, which has 10% exact exchange at every range, with the rest of exchange and correlation from r²SCAN."], "structure": {"cell": {"a": 11.621, "b": 9.776, "c": 8.822, "beta": 91.28}, "sites": [["K", "4e", 0.0535, 0.1985, 0.0364], ["K", "4e", 0.196, 0.5555, 0.8681], ["Eu", "4e", 0.4855, 0.2308, 0.1004], ["Si", "4e", 0.2525, 0.02, 0.792], ["Se", "4e", 0.0739, 0.5141, 0.1941], ["Se", "4e", 0.2466, 0.6293, 0.496], ["Se", "4e", 0.2868, 0.2406, 0.8531], ["Se", "4e", 0.3997, 0.5393, 0.1376], ["Se", "4e", 0.4151, 0.5629, 0.6652]], "relaxed_in": "r²SCAN+rVV10", "starting_structure": "a measured one from the Crystallography Open Database"}, "values": {"band_gap_by_r²SCANh_in_eV": 1.29}, "notes_on_the_results": {"notes": ["Band gap (r²SCANh): 1.29 eV, direct, at a point near k = (0.3, 0, 0.25). Both edges belong to the majority spin. The valence bands are as high at the zone-boundary point k = (0, 0.5, 0), to within 0.01 eV. r²SCAN+rVV10's own gap is 0.43 eV, and direct. Here k is in the reciprocal axes of the conventional cell. With divalent europium this gap depends on the code: VASP's is usually narrower than our DFT code's.", "Moments in r²SCANh: Eu 6.89 (6.83 before) μB, with a net moment of 7.00 μB per formula unit."]}, "run_times": {"this_calculation": ["Our DFT code, r²SCANh single point (36 atoms, 4 k-points, spin-polarised): 37 s on 32 vCPUs (AMD EPYC).", "Our DFT code, r²SCANh single point with band energies (36 atoms, 4 k-points, bands at 7 k-points, spin-polarised): 3.4 min on 32 vCPUs (Intel Xeon).", "Together these used 2.1 vCPU-hours."]}}